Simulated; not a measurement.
{"property": "how strain changes a hop's barrier", "host": "monoclinic HfO2", "formula": "HfO2", "defect": "an interstitial N", "symbol": "N_i", "method": "Plane-wave PAW DFT, in a supercell of 144 sites with one k-point away from Γ, Gaussian smearing of 0.01 eV and no symmetry, at 0 K and without vibrations, dispersion or spin–orbit coupling. The starts are the lowest form and the highest saddle of the lowest path for long-range travel that a search with elastic bands had found in r²SCAN, without strain and with an older build. r²SCAN relaxed the atoms to 0.005 eV/Å without strain, and to 0.01 at each strain of the series. The saddle, to twice those forces, came from a minimum-mode search that tested its curvature and order once but not its ends, and was mostly followed by relaxations across that mode and our own Newton steps along it. HSE06 and PBEsol each moved the atoms again, without strain. Each method has its own lattice and elastic constants, and its cutoff's middle is 570 eV in r²SCAN, 510 eV in HSE06 and 510 eV in PBEsol. Each relaxed cell was searched for lower electronic states. A strained one starts from the unstrained structure and magnetic order, so another form may come lower under strain. Dipoles come from the stress less the perfect supercell's, averaged over the defect's own symmetry. Charged formation energies have Kumagai and Oba's correction, with r²SCAN's static permittivity and its slope in the strain. Their dipoles take the band edge's own slope, in place of the program's estimated offset. A barrier is a plain difference of energies.", "known_error": "This kind missed its check against measurements. The main methods missed five measured migration volumes, all small, by 93% of their mean size on average. Only one was in a host with a gap, germanium, where r²SCAN has the right sign but over twice the size. No saddle's anisotropy was checked. A migration volume can depend on the supercell's size, mostly in oxides and Ge. In r²SCAN a larger supercell changed 13 of 77 migration volumes by over 10% and 0.5 Å³, with a median of 19% among those. Ten of them were among the 32 in oxides, and two among the five in Ge.", "definitions": "Strain and stress are positive in tension. The conventional cell's a lies along x and its b in the plane of x and y, and tensors are listed as xx, yy, zz, yz, xz and xy. The elastic dipole is minus the formation energy's slope in the strain, with the atoms' chemical potentials fixed. The relaxation volume is that energy's slope in the pressure, where 1 Å³ is 6.24 meV/GPa. It's the crystal's change of volume at a fixed number of sites. An atom's listed neighbours are only its nearest, and may leave out bonds that are over about a tenth longer. A charged defect's values depend on where its electrons go, and have the Fermi level tied to the valence band's top unless they name the conduction band. Where a strain splits either edge, dipoles and slopes take its mean. The barrier is the saddle's energy over the lowest form's, which needn't lie beside it, and leaves out the defect's formation. The migration dipole is the saddle's less the mean over the lowest form's orientations, and a positive migration volume means that pressure raises the barrier. Under biaxial strain the crystal is a film on the named plane with a free face, and under uniaxial stress a bar along the named direction with free sides, both by linear elasticity.", "notes": ["This charge needn't be the stable one at a given Fermi level.", "The series changes the barrier by more than the margin at which the search met another form. No such rival was strained, so at the larger strains this needn't be the barrier to travel.", "Without strain, one such path runs only within one plane, or any equivalent one, and the search found none as low that spreads further."], "host_crystal": {"space_group": "P2_1/c", "a_b_c_Å": {"r²SCAN": [5.113, 5.182, 5.295], "HSE06": [5.127, 5.174, 5.302], "PBEsol": [5.096, 5.177, 5.271]}, "β_in_r²SCAN_degrees": 99.5, "volume_per_atom_Å3": {"r²SCAN": 11.53, "HSE06": 11.56, "PBEsol": 11.43}, "bulk_modulus_GPa": {"r²SCAN": 195, "HSE06": 209, "PBEsol": 185}, "elastic_constants_in_r²SCAN_GPa": {"C11": 346, "C12": 180, "C13": 97, "C15": 48, "C22": 431, "C23": 173, "C25": -9, "C33": 280, "C35": 8, "C44": 96, "C46": -11, "C55": 100, "C66": 142}, "band_gap_eV": {"r²SCAN": 4.59, "HSE06": 5.72, "PBEsol": 3.97}, "gap_under_pressure_meV_per_GPa": {"r²SCAN": 5.4, "HSE06": 0.4, "PBEsol": 9.3}}, "lowest_form": {"charge": 3, "net_spin_μB": 0, "structure_in_r²SCAN": {"point_group_within_0.1_Å": "1", "in_words": "One N lies between the sites, with 2 O at 1.26 to 1.28 Å. The host's other largest moves are O by 0.51 Å, O by 0.46 Å and Hf by 0.42 Å.", "nearest_atoms_Å": ["N 0.00 0.00 0.00", "O 0.30 -0.88 -0.86", "O 0.65 1.08 -0.22", "Hf 2.42 0.01 -1.14"]}, "Bader_charges_and_volumes_in_r²SCAN": "N +0.51 e and 6.7 Å³; the perfect host's Hf +2.73 e and 9.8 Å³; the perfect host's O -1.36 e and 12.4 Å³", "elastic_dipole_eV": {"r²SCAN": [5.1, 17.1, 10.4, 0.9, 2.2, -0.6], "HSE06": [6.5, 17.7, 13.5, 0.8, 1.9, -0.8], "PBEsol": [3.5, 16.7, 8.1, 0.9, 2.9, -0.5]}, "relaxation_volume_Å3": {"r²SCAN": 6.7, "HSE06": 8.3, "PBEsol": 5.1}, "relaxation_volume_with_the_Fermi_level_at_the_conduction_band_Å3": {"r²SCAN": 9.3, "HSE06": 8.5, "PBEsol": 9.6}}, "saddle": {"charge": 3, "net_spin_μB": 0, "structure_in_r²SCAN": {"point_group_within_0.1_Å": "1", "in_words": "One N lies between the sites, with 3 O at 1.34 to 1.41 Å and 1 Hf at 2.08 Å. One Hf has 4 O at 1.97 to 2.04 Å, 1 N at 2.08 Å and 1 O at 2.33 Å, and lies 0.95 Å from a site of Hf, which in the perfect crystal has 7 neighbours at a mean 2.15 Å. The host's other largest moves are O by 0.55 Å, O by 0.44 Å and O by 0.33 Å.", "nearest_atoms_Å": ["Hf -0.94 0.39 -0.20", "N 0.94 -0.39 0.20", "O 1.33 -1.31 -0.70", "O 1.03 -0.83 1.53", "O 1.71 0.80 0.16", "O -0.80 1.75 -1.62", "O -1.15 1.76 1.23", "O -1.69 -1.06 1.00", "O -1.24 -0.90 -1.76", "O -3.15 1.08 0.06"]}, "Bader_charges_and_volumes_in_r²SCAN": "N +0.34 e and 5.7 Å³; Hf +2.63 e and 9.7 Å³", "elastic_dipole_eV": {"r²SCAN": [12.3, 25.2, 17.8, -1.8, 7.1, -4.3], "HSE06": [13.4, 25.0, 20.6, -2.0, 7.2, -3.9], "PBEsol": [10.9, 25.0, 15.2, -1.5, 7.2, -4.3]}, "relaxation_volume_Å3": {"r²SCAN": 11.8, "HSE06": 13.0, "PBEsol": 10.4}, "relaxation_volume_with_the_Fermi_level_at_the_conduction_band_Å3": {"r²SCAN": 14.4, "HSE06": 13.2, "PBEsol": 14.9}}, "hop": {"largest_moves_between_its_ends": "N by (0.5, 1.1, -1.0) Å, O by (-0.6, 1.1, 0.2) Å and O by (0.8, -0.5, -0.8) Å", "barrier_eV": {"r²SCAN": 1.8, "HSE06": 1.5, "PBEsol": 1.71}, "migration_dipole_eV": {"r²SCAN": [7.3, 8.2, 7.5, -1.8, 4.9, -4.3], "HSE06": [6.9, 7.4, 7.2, -2.0, 5.2, -3.9], "PBEsol": [7.5, 8.3, 7.2, -1.5, 4.3, -4.3]}, "migration_volume_Å3": {"r²SCAN": 5.2, "HSE06": 4.7, "PBEsol": 5.4}, "slopes_of_the_barrier": {"meV_per_%_of_biaxial_strain": {"(0 0 1)": {"r²SCAN": -68, "HSE06": -59, "PBEsol": -79}}, "meV_per_%_of_strain_under_uniaxial_stress": {"[1 0 0]": {"r²SCAN": -9, "HSE06": -7, "PBEsol": -14}}}, "classical_rates_with_an_assumed_prefactor_of_1e13_per_s": {"at_400_°C": {"log10_of_hops_per_s": {"r²SCAN": -0.5, "HSE06": 1.8, "PBEsol": 0.2}, "factor_at_1_GPa_of_pressure": {"r²SCAN": 0.57, "HSE06": 0.6, "PBEsol": 0.56}, "range_of_the_methods_in_decades": 2.3}, "at_1000_°C": {"log10_of_hops_per_s": {"r²SCAN": 5.9, "HSE06": 7.1, "PBEsol": 6.2}, "factor_at_1_GPa_of_pressure": {"r²SCAN": 0.74, "HSE06": 0.76, "PBEsol": 0.74}, "range_of_the_methods_in_decades": 1.2}}}, "agreement_of_the_methods": "Each of the defect's volumes and slopes has 3 methods. Of the 7 that aren't close to zero, they agree on every sign, and their range is a median 20% of the largest size.", "series_in_r²SCAN": {"hydrostatic_pressure": {"volume_change_%": [-1.5, 0.0, 1.5], "pressure_GPa": [2.81, 0.0, -3.03], "lowest_form": {"mean_distance_from_N_to_its_2_nearest_O_Å": [1.272, 1.271, 1.27]}, "saddle": {"mean_distance_from_N_to_its_3_nearest_O_Å": [1.383, 1.387, 1.39]}, "barrier_eV": [1.899, 1.803, 1.709]}, "biaxial_strain_on_(0 0 1)": {"strain_%": [-2.0, -1.0, 0.0, 1.0, 2.0], "stress_GPa": [-8.93, -4.41, 0.0, 4.25, 8.31], "volume_change_per_unit_strain": 1.05, "lowest_form": {"mean_distance_from_N_to_its_2_nearest_O_Å": [1.271, 1.271, 1.271, 1.27, 1.27]}, "saddle": {"mean_distance_from_N_to_its_3_nearest_O_Å": [1.386, 1.386, 1.387, 1.387, 1.386]}, "barrier_eV": [1.869, 1.854, 1.803, 1.718, 1.599]}, "uniaxial_stress_along_[1 0 0]": {"strain_%": [-1.0, 0.0, 1.0], "stress_GPa": [-2.36, 0.0, 2.48], "volume_change_per_unit_strain": 0.52, "lowest_form": {"mean_distance_from_N_to_its_2_nearest_O_Å": [1.271, 1.271, 1.271]}, "saddle": {"mean_distance_from_N_to_its_3_nearest_O_Å": [1.386, 1.387, 1.386]}, "barrier_eV": [1.811, 1.803, 1.79]}}, "run_times": ["r²SCAN relaxation and search for lower states of the perfect supercell, in the DFT code (144 atoms): 178 s on 16 vCPUs (AMD EPYC).", "r²SCAN relaxation and search for lower states, in the DFT code (145 atoms): 387 s on 16 vCPUs (Intel Xeon).", "r²SCAN relaxations and searches for lower states under strain of the perfect supercell, in the DFT code, 3 runs (144 atoms): 237 to 475 s each on 16 vCPUs (AMD EPYC).", "r²SCAN relaxations and searches for lower states under strain, in the DFT code (145 atoms): 3,247 s on 16 vCPUs (AMD EPYC).", "r²SCAN saddle search and search for lower states, in the DFT code (145 atoms): 850 s on 16 vCPUs (AMD EPYC).", "r²SCAN saddle searches and searches for lower states under strain, in the DFT code (145 atoms): 1,860 s on 16 vCPUs (AMD EPYC).", "HSE06 relaxation and search for lower states of the perfect supercell, in the DFT code (144 atoms): 42 s on one H200.", "HSE06 relaxation and search for lower states, in the DFT code (145 atoms): 44 s on one H200.", "HSE06 saddle search and search for lower states, in the DFT code (145 atoms): 46 s on one H200.", "PBEsol relaxation and search for lower states of the perfect supercell, in the DFT code (144 atoms): 105 s on 8 vCPUs (AMD EPYC).", "PBEsol relaxation and search for lower states, in the DFT code (145 atoms): 197 s on 8 vCPUs (AMD EPYC).", "PBEsol saddle search and search for lower states, in the DFT code (145 atoms): 217 s on 8 vCPUs (AMD EPYC)."]}